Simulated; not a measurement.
{"step": "H in a bond of the channel → H on the interface's O, in a cell of charge +1", "site": "one of the stack's own O atoms", "place": "1.1 Å into the amorphous SiO₂ from interface 1, 4H-SiC(1-100) under SiO₂", "stack": "SiO₂ on 4H-SiC(1-100)", "series": ["a proton that crosses the interface in a stack of SiO₂ on 4H-SiC(1-100)"], "model": "The clean cell has 265 atoms and is 12.3 × 10.1 Å in the plane. It repeats 13 Å of 4H-SiC and 12 Å of amorphous SiO₂, with no vacuum. In the plane the 4H-SiC has r²SCAN's lattice constant (a = 3.078 Å). The film is one small, fully bonded network of about 2.2 g/cm³, which stands in for the glass. Interface 1 has seven Si–O, four C–Si and three C–O bonds to the film. Interface 2 has seven Si–O, five C–Si and two C–O bonds to the film. The cell is one of 48 networks that were annealed by switching bonds under a model of springs, with four H atoms on chosen sorts of site. The learned potential PET-MAD relaxed the lowest, and r²SCAN chose among eight for a low energy, a clean gap, a small field in the channel and a usual density. The cell was aged until 47 anneals and pushes with PET-MAD proposed nothing that r²SCAN put 0.01 eV lower. r²SCAN then relaxed its atoms and its period. A real interface has many local structures, and this is only one.", "method": "Plane-wave PAW DFT in our DFT code, with waves that fade out about a cutoff of 510 eV and end at 561, the one k-point (¼, ¼, ¼) and 0.01 eV of Gaussian smearing. A model of springs sketched routes for this step, with its possible partners and the sides from which they meet. PET-MAD and another learned potential followed those, and proposed 3 routes. The meta-GGA r²SCAN took a single point at each one's top, and relaxed the ends of each, with all atoms free in a fixed lattice. It ran a climbing-image nudged elastic band of five inner images on 1 of them. The screened hybrid HSE06 then relaxed that route's ends and band again. The values in the double range-separated hybrid HISS are single points on HSE06's structures. A charge's periodic images are removed by this study's own solution of Komsa and Pasquarello's model for layered dielectrics. A band edge is the bulk's in the same functional, lined up by the potential in its layer. Every functional's start, top and end were solved with a search for lower electronic states. This is one step at one site of one model, and another mechanism can be lower. The energies have no vibrations, tunnelling or temperature.", "known_errors": "Against 10 measured activation energies of H₂'s reaction with dangling bonds and of the H's loss, with zero-point terms, HSE06 was 0.35 eV off on average (16% of their size). That missed our marks, but beat predicting no change between like cases. The others' mean misses were: HISS 0.36 eV (17%), r²SCAN 0.39 eV (18%). At the Si and Ge of a channel, its barriers counted from H₂ in the gas were on average 0.33 eV too low (21%), and its energies to free an H atom 0.48 eV too high (18%). Some of the measured barriers count from H₂ dissolved in the oxide, which could move that first error by 0.1 eV (6%) either way. Those are all in Si, SiGe, SiC or SiO₂, and no other material's, passivant's or step's energy was checked. In 162 cases drawn at random, a wider search from another seed found a top over 0.1 eV lower in r²SCAN for 11, by up to 1.05 eV (65% of its barrier). In 124 cases, VASP's r²SCAN barrier on the same structures differed by 0.01 eV on average (0.9%).", "conventions": "The reaction energy is the end's less the start's. Each is this route's own local minimum, with the reactants or the products side by side, and their lowest form can lie well under it. Atoms keep their numbers in the clean stack, but for added ones and the site's own H, which follow those, and z runs across the layers. Each near atom is given in one periodic image, so a bond may cross the cell's edge. An IAO charge is an atom's charge in our DFT code's intrinsic atomic orbitals. This thin cell's gap is wider than the bulk's, so it can hold a carrier on atoms that it would leave in a thick layer.", "bonds_in_HSE06": {"broken": ["Si137–H266", "C155–H266"], "formed": ["Si137–C155", "O200–H266"]}, "barrier_eV": {"HSE06": 1.25, "HISS": 1.36, "r²SCAN": 1.2}, "reverse_barrier_eV": {"HSE06": 2.06, "HISS": 2.19, "r²SCAN": 1.94}, "reaction_energy_eV": {"HSE06": -0.81, "HISS": -0.84, "r²SCAN": -0.74}, "agreement_of_the_functionals": {"spread_of_the_barrier": "0.16 eV, or 13% of HSE06's barrier", "all_give_the_reaction_energy_one_sign": true}, "paths": {"HSE06": {"distance_along_it_angstrom": [0.0, 0.45, 0.82, 1.3, 1.76, 2.21, 2.66], "uncorrected_energy_eV": [0.0, 0.06, 0.37, 1.23, 0.22, -0.67, -0.85], "lengths_angstrom": {"Si137–C155": [2.55, 2.54, 2.33, 2.1, 1.99, 1.94, 1.93], "Si137–H266": [1.78, 1.75, 1.78, 2.06, 2.4, 2.78, 2.97], "C155–H266": [1.12, 1.13, 1.14, 1.24, 1.64, 1.99, 2.09], "O200–H266": [1.96, 1.92, 1.74, 1.27, 0.97, 0.97, 1.0]}}, "r²SCAN": {"distance_along_it_angstrom": [0.0, 0.46, 0.83, 1.32, 1.84, 2.28, 2.71], "uncorrected_energy_eV": [0.0, 0.05, 0.37, 1.18, 0.09, -0.64, -0.78], "lengths_angstrom": {"Si137–C155": [2.57, 2.55, 2.33, 2.09, 1.97, 1.94, 1.93], "Si137–H266": [1.78, 1.75, 1.8, 2.09, 2.47, 2.84, 2.98], "C155–H266": [1.13, 1.13, 1.13, 1.24, 1.72, 2.03, 2.11], "O200–H266": [1.97, 1.93, 1.75, 1.28, 0.97, 0.97, 1.0]}}}, "hydrogen's_vibrations_in_r²SCAN": {"moving_atoms_with_all_others_held": ["H266"], "harmonic_modes_per_cm": {"start": [742, 1297, 2586], "top": ["1315i", 586, 2163], "end": [865, 1332, 2934]}, "zero_point_energy_to_add_eV": {"barrier": {"H": -0.116, "D": -0.082}, "reverse_barrier": {"H": -0.148, "D": -0.104}, "reaction_energy": {"H": 0.031, "D": 0.022}}}, "rates": {"about": "Estimates as (kT/h) exp(−barrier/kT), with any zero-point term above, and with no entropy or tunnelling. They are for atoms that already lie as at that end, so the supply of a reactant isn't in them. A barrier under 0.15 eV has none, nor has a path with no top between its ends, or an end that is held or that lies over a dip. The isotope ratio is from the harmonic partition functions of the modes above. An error of 0.1 eV is a factor of 18 at 125 °C, and of 6 at 400 °C.", "forward at 125 °C": {"log10_per_second": {"HSE06": -1.4, "HISS": -2.8, "r²SCAN": -0.8}, "spread_in_decades": 2.0, "rate_over_that_with_D_for_every_moving_H": 2.7}, "forward at 400 °C": {"log10_per_second": {"HSE06": 4.7, "HISS": 3.8, "r²SCAN": 5.0}, "spread_in_decades": 1.2, "rate_over_that_with_D_for_every_moving_H": 1.9}, "reverse at 125 °C": {"log10_per_second": {"HSE06": -11.3, "HISS": -12.9, "r²SCAN": -9.8}, "spread_in_decades": 3.1, "rate_over_that_with_D_for_every_moving_H": 3.4}, "reverse at 400 °C": {"log10_per_second": {"HSE06": -1.2, "HISS": -2.1, "r²SCAN": -0.3}, "spread_in_decades": 1.8, "rate_over_that_with_D_for_every_moving_H": 2.1}}, "electrons_in_HSE06": {"gap of 4H-SiC, eV": 3.13, "start": {"iao_charges": {"H266": 0.15, "Si137": 1.14, "C155": -0.44, "O200": -0.63}, "localised orbitals over the valence edge of 4H-SiC": [{"eV": 2.93, "spin": "both", "filling": 0.0, "largest_shares": {"Si137": 0.23, "H266": 0.06, "Si114": 0.05, "C155": 0.05}}]}, "top": {"iao_charges": {"H266": 0.39, "Si137": 1.08, "C155": -0.63, "O200": -0.59}, "localised orbitals over the valence edge of 4H-SiC": [{"eV": 2.97, "spin": "both", "filling": 0.0, "largest_shares": {"O200": 0.16, "H266": 0.15, "C155": 0.14, "Si137": 0.09}}]}, "end": {"iao_charges": {"H266": 0.4, "Si137": 1.06, "C155": -0.62, "O200": -0.51}}}, "ends_in_HSE06": {"start": [{"atom": "H266", "bonds_angstrom": {"C155": 1.124, "Si137": 1.784}, "bond_angles_degrees": [121.1]}, {"atom": "Si137", "bonds_angstrom": {"H266": 1.784, "C138": 1.82, "C160": 1.824, "C123": 1.838}, "bond_angles_degrees": [81.5, 103.4, 112.8, 116.3, 117.2, 119.1]}, {"atom": "C155", "bonds_angstrom": {"H266": 1.124, "O200": 1.406, "Si153": 1.912, "Si141": 1.938}, "bond_angles_degrees": [101.0, 101.0, 101.2, 112.6, 113.2, 127.2]}, {"atom": "O200", "bonds_angstrom": {"C155": 1.406, "Si180": 1.665}, "bond_angles_degrees": [118.9]}], "end": [{"atom": "H266", "bonds_angstrom": {"O200": 0.999}}, {"atom": "Si137", "bonds_angstrom": {"C160": 1.863, "C138": 1.891, "C123": 1.907, "C155": 1.934}, "bond_angles_degrees": [102.7, 107.5, 110.5, 110.8, 111.0, 114.0]}, {"atom": "C155", "bonds_angstrom": {"O200": 1.521, "Si141": 1.891, "Si153": 1.927, "Si137": 1.934}, "bond_angles_degrees": [96.8, 107.7, 108.5, 110.8, 112.0, 120.2]}, {"atom": "O200", "bonds_angstrom": {"H266": 0.999, "C155": 1.521, "Si180": 1.845}, "bond_angles_degrees": [106.9, 110.6, 116.0]}]}, "near_atoms_in_HSE06_angstrom": {"start": {"H266": [-0.45, -0.54, -0.42], "C155": [0.62, -0.84, -0.58], "O200": [1.19, -0.46, 0.64], "Si137": [-1.44, 0.11, -1.76], "O249": [0.39, 2.38, 0.65], "Si141": [1.88, -0.07, -1.84], "C138": [-1.23, 1.91, -1.59], "Si180": [2.79, 0.0, 0.68], "Si153": [0.46, -2.74, -0.75], "H161": [-2.83, -0.23, 0.2], "C160": [-2.77, -0.67, -0.8], "Si173": [-1.09, 2.73, 0.13], "Si169": [1.83, 2.54, -0.05], "C143": [1.85, 1.81, -1.75], "O257": [0.6, -3.34, 0.72], "O230": [2.86, 1.63, 0.81], "C156": [3.39, -0.68, -0.92], "Si129": [0.32, 2.47, -2.59], "C123": [-1.19, -0.67, -3.41], "C140": [-1.16, -3.21, -1.6], "Si158": [-2.71, -2.56, -0.7], "O211": [3.37, -0.62, 2.02], "C124": [1.86, -0.72, -3.54], "C147": [1.94, -3.3, -1.7], "Si135": [-2.8, 2.53, -2.51], "Si149": [-4.31, -0.07, -1.74], "Si114": [-2.76, -0.04, -4.35]}, "top, those over 0.1 Å from the start": {"H266": [0.0, 0.0, 0.0], "C155": [0.51, -0.77, -0.83], "O200": [1.06, -0.39, 0.58], "Si137": [-1.26, 0.02, -1.63], "O257": [0.57, -3.17, 0.73], "O211": [3.18, -0.65, 2.01]}, "end, those over 0.1 Å from the start": {"H266": [0.53, 0.66, 0.72], "C155": [0.45, -0.71, -0.86], "O200": [0.95, -0.21, 0.49], "Si137": [-1.2, -0.02, -1.6], "Si153": [0.41, -2.63, -0.79], "O257": [0.59, -3.08, 0.75], "O211": [3.07, -0.67, 2.0]}}, "run_times": ["r²SCAN relaxation in our DFT code (265 atoms): 40 s on 16 vCPUs (AMD EPYC).", "r²SCAN single point with a search for lower states in our DFT code (265 atoms): 95 s on 16 vCPUs (AMD EPYC).", "sketches of the reaction's routes from a model of springs: 3 s on 2 vCPUs (AMD EPYC).", "searches for saddles and their ends with a learned potential, and not DFT (266 atoms): 28 s on one shared H100.", "r²SCAN single point in our DFT code, 3 runs (266 atoms): 38 to 65 s each on 16 vCPUs (AMD EPYC, Intel Xeon).", "r²SCAN relaxation of a reaction's end in our DFT code, 2 runs (266 atoms): 62 to 139 s each on 16 vCPUs (AMD EPYC, Intel Xeon).", "search of the reaction's routes with the learned potential PET-MAD (266 atoms): 743 s on 16 vCPUs (Intel Xeon).", "r²SCAN relaxation of a reaction's end in our DFT code, 4 runs (266 atoms): 10 to 14 s each on one H100.", "r²SCAN elastic band in our DFT code (266 atoms): 31 s on one H100.", "r²SCAN single point with a search for lower states in our DFT code, 3 runs (266 atoms): 11 s each on one H100.", "HSE06 relaxation in our DFT code (265 atoms): 244 s on 16 vCPUs (AMD EPYC).", "HSE06 single point with a search for lower states in our DFT code (265 atoms): 29 s on one H200.", "HSE06 relaxation of a reaction's end in our DFT code, 2 runs (266 atoms): 13 to 14 s each on one H100.", "HSE06 elastic band in our DFT code (266 atoms): 60 s on one H100.", "HSE06 single point with a search for lower states in our DFT code, 3 runs (266 atoms): 29 s each on one H100.", "HISS single point with a search for lower states in our DFT code, 4 runs (265 to 266 atoms): 43 to 60 s each on one H100.", "r²SCAN displacements of hydrogen in our DFT code, 3 runs (266 atoms): 183 to 221 s each on 16 vCPUs (AMD EPYC 9755, Intel Xeon 6975P-C)."]}